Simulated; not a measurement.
{"formula": "SrBi2O6", "space_group": "P-31m", "property": "a calculation that gave no result", "of": {"calculation": "a search for hops in a learned potential", "settings": {"ion": "O", "by": "interstitial"}}, "method": {"name": "a search for hops in a learned potential, for the crystal as relaxed in r²SCAN", "program": "UPET 0.3.1, and the DFT code"}, "notes": ["The remaining notes are on the crystal's structure and ground state.", "The gap in r²SCAN is typically 20 to 30% too narrow, by our tests."], "caution": "The crystal's structure or ground state is in some doubt; see the notes after the results.", "structure": {"cell": {"a": 5.571, "c": 5.369}, "sites": [["Sr", "1a", 0, 0, 0], ["Bi", "2d", "1/3", "2/3", 0.5], ["O", "6k", 0.3706, 0, 0.2831]], "relaxed_in": "r²SCAN", "starting_structure": "a measured one from the Crystallography Open Database"}, "ground_state": {"method": "r²SCAN", "program": "dft", "energy_above_hull_meV_per_atom": 21, "magnetic_order": "none"}, "notes_on_the_results": {"notes": ["No barrier is given for interstitial O, since the learned potential PET-MAD lets the extra O bond to another, as a neutral atom would and an ion wouldn't, so it may have missed the ion's own hops. So DFT had no sound path to calculate. The search ran in the learned potential PET-MAD, in a supercell of 54 atoms that repeats every 9.6 Å, with the crystal's lattice held. The interstitial and its saddles were then relaxed again in a cell of 324 atoms (16.7 Å), whose energies are given. The potential has no notion of charge. The interstitial can rest in several forms. Form A is at (0.10, 0.49, 0.18), with 1 Bi at 2.15 Å and 1 O at 1.42 Å. Form B, which is 0.05 eV higher, is a pair of O atoms 1.42 Å apart that share one O site. Form C, which is 0.24 eV higher, is at (0.00, 0.46, 0.07), with 1 O at 1.41 Å. Form D, which is 0.61 eV higher, is at (0.00, 0.12, 0.41), with 1 O at 1.41 Å. Energies are counted from the interstitial's lowest form. The interstitial's lowest hops are one from form B to form C, in which the interstitial only turns in place, 2 atoms moving by 0.99 and 0.84 Å, with its saddle at 0.44 eV; one from form C to form D, in which 2 atoms move together, by 1.55 and 1.23 Å, at 0.64 eV; one from form A to form D, in which 2 atoms move together, by 1.55 and 0.82 Å, at 0.65 eV; one from form B to form D, in which 2 atoms move together, by 1.82 and 0.87 Å, at 0.65 eV; one from form C to form C, of 0.91 Å along ⟨1 0 −2⟩, at 0.86 eV. Of 13 candidate hops, 10 were followed to a saddle. The search dropped 2 of the 13 beforehand, for lying over about 5 eV halfway or for sliding to another resting place. As the potential relaxes them, without DFT, the hops that it followed to a saddle cross the crystal in all three directions at 1.38 eV. That figure doesn't count as a value. Every barrier, place, length and energy here, but the perfect crystal's, comes from structures that the learned potential relaxed and DFT didn't. In the supercell the potential has 1.37 eV for the saddle that limits its own easiest path, and on the same structures, with no atom moved, a second potential, PET-OMat, has 1.18 eV.", "The remaining notes are on the crystal's structure and ground state.", "Learned potentials relaxed some other structures of this formula and put them higher, and DFT didn't calculate them, so one may still be lower."]}, "run_times": {"this_calculation": ["The learned potential PET-MAD, relaxations and nudged elastic bands for an interstitial's hops, then single points of the smaller cell in PET-OMat (55 atoms, at least 10 paths, minima and saddles relaxed again with 325 atoms): 85 min on 16 vCPUs (AMD EPYC)."]}}